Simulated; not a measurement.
{"step": "MoHO2F* → MoO2F* + H*", "face": "Mo(110)", "about": "Part of a network of reactions for the thermal atomic layer deposition of Mo on itself. The slab was cut from the crystal at rev-vdW-DF2's lattice (a = 3.149 Å), and is 6.7 Å thick, with its lowest 50% of atoms held. In rev-vdW-DF2's tests of this slab with Cl, CO and an adatom, a finer k-mesh than the energies' moved an energy of adsorption by up to 0.03 eV (1.5%), a wider cell (where the site was the same) by 0.02 eV (0.8%), and more held layers by 0.02 eV (0.9%), where the percentages are of those energies' mean size. ", "method": "Plane-wave PAW DFT in our DFT code. rev-vdW-DF2 made the structures and vibrations, from starts that learned potentials proposed, and r²SCAN+rVV10, optB88-vdW and RPBE are single points on those structures. optB88-vdW is close kin to rev-vdW-DF2, so their agreement shows little, and RPBE has no dispersion, so it binds large fragments too weakly. A star marks what is adsorbed. Each fragment is alone in its cell on a clean face, where a film that grows is crowded and rough. Energies are electronic, with no zero-point energy unless they say so. The slab is Mo64, with its lowest 32 atoms held, in a cell of 1.12 nm² by 22.5 Å, with a dipole correction. Its k-mesh is 2×2 shifted for structures and 3×3 for energies, which are extrapolated from a Gaussian smearing of 0.2 eV. Each energy had a search for lower electronic states. rev-vdW-DF2's also tested for a magnet, and the other methods have spin only where it found one. Wavenumbers are with the slab held still, so by the reduced mass the stretch of a bond to one of its atoms is too low, by up to about half where that atom is much the lighter. Reactants and products are each at their lowest found, and apart, from runs that aren't among those timed here. Atoms count as bonded within 1.22 times the sum of their covalent radii plus 0.1 Å, and hollows of different stacking aren't told apart.", "search": "The learned potential PET-MAD began 18 scans and 40 guesses with the bonds half made, and refined the lowest, which it also tried at 24 other places. Another learned potential climbed from 32 copies of the lowest tops. DFT tried 4 of the lowest paths, and a lower one may exist. Moves between sites and conformers are taken to be faster than the step. One calculator jumped between all these structures, which is the likely cause of any warning on its trajectory's energy.", "known_errors": ["Against 15 barriers of small molecules on Ru, Rh, Ir and NiAl, derived from measurements (three are those of functionals that match molecular beams, one of them RPBE), the mean absolute error was 0.41 eV (46% of the mean size) in rev-vdW-DF2, 0.50 (55%) in r²SCAN+rVV10, 0.35 (39%) in optB88-vdW and 0.16 (18%) in RPBE. On average rev-vdW-DF2 put the 7 from the gas 0.56 eV (77%) too low, the 5 splittings on the surface 0.29 eV (31%) too low and the 3 recombinations 0.28 eV (22%) too high. In rev-vdW-DF2, 29 differences between them of over 0.2 eV (0.87 on average) were 58% off, and 86% had the right sign. So rev-vdW-DF2 missed our pass mark (0.2 eV and 25%, with differences under 50% off and 85% right in sign). RPBE met it. Trends between faces are barely tested. No measured case had a halogen, a precursor or a large ligand, or was on Mo or a silicide.", "In all 26 whole reactions that were checked against tabulated enthalpies (of metal halides, carbonyls and RuO₄), all four methods put the way from the gaseous precursor to the film too far uphill, by a mean 1.6 to 1.9 eV a molecule (47% to 57% of the mean size). Their spread doesn't show this error, and how it's shared among the steps is unknown.", "A random 162 steps were searched again on PET-MAD alone, about three times as hard and from another seed. In rev-vdW-DF2 its top was over 0.1 eV lower (about 14% of a typical barrier) in 24, and that much higher in 11. Only 10 of the lower ones were converged saddles that lead to the products, and those were at most 0.5 eV lower.", "As a test of the program alone, VASP made r²SCAN+rVV10 single points on the same structures for 1099 steps of smaller fragments without spin. Its barriers differed from our DFT code's by a mean 0.004 eV (0.6% of their mean size), and by at most 0.03."], "outcome": "The top is a saddle that was converged on DFT's forces, with a negative curvature along its mode. DFT relaxations from its two sides gave the structures before and after it. Those could stop at 0.05 eV/Å, so either may be a shelf and no true minimum.", "top_above_the_reactants_eV": {"rev-vdW-DF2": 0.17, "r²SCAN+rVV10": 0.19, "optB88-vdW": 0.18, "RPBE": 0.18, "range": "0.02 eV, 11% of their mean size (0.02 eV without RPBE)"}, "reaction_energy_eV": {"rev-vdW-DF2": -0.21, "r²SCAN+rVV10": -0.21, "optB88-vdW": -0.22, "RPBE": -0.21, "range": "0.01 eV, 5% of their mean size (0.01 eV without RPBE)", "signs": "agree"}, "rates": {"about": "By transition-state theory, at kT/h over the highest in free energy of the top and the two sides, with no tunnelling, diffusion or count of equivalent paths. Where two fragments meet, a constant is per site, and is to be multiplied by both coverages. The adsorbate's atoms vibrate harmonically on a rigid slab, with imaginary modes and those under 50 cm⁻¹ raised to that, which understates the entropy of what is loosely bound.", "°C": [200, 300, 400], "forward": {"rev-vdW-DF2_zero_point_change_to_the_top_eV": -0.05, "rev-vdW-DF2_prefactor_over_the_top_at_300_°C_per_s": "1.2e+13", "log10_rate_constant_per_s": {"rev-vdW-DF2": [11.7, 12.0, 12.2], "r²SCAN+rVV10": [11.5, 11.8, 12.0], "optB88-vdW": [11.6, 11.9, 12.1], "RPBE": [11.5, 11.9, 12.1], "range": [0.2, 0.2, 0.2], "range_without_RPBE": [0.2, 0.2, 0.2]}}, "backward": {"rev-vdW-DF2_zero_point_change_to_the_top_eV": -0.04, "rev-vdW-DF2_prefactor_over_the_top_at_300_°C_per_s": "8.4e+12", "log10_rate_constant_per_s": {"rev-vdW-DF2": [9.2, 9.9, 10.4], "r²SCAN+rVV10": [9.0, 9.7, 10.2], "optB88-vdW": [9.0, 9.8, 10.3], "RPBE": [9.1, 9.8, 10.3], "range": [0.2, 0.2, 0.2], "range_without_RPBE": [0.2, 0.2, 0.2]}}}, "in_rev-vdW-DF2": {"apart": {"MoHO2F*": "Mo to 4 Mo; H to 2 Mo; O to 3 Mo (×2)", "MoO2F*": "Mo to 4 Mo; O to 3 Mo (×2)", "H*": "H to 3 Mo"}, "along_the_path": {"before": {"eV_against_the_top_on_the_structures_mesh": -0.14, "parting_Mo1–H3_Å": 1.93, "bonded": "Mo to 4 Mo; H to 2 Mo; O to 3 Mo (×2)"}, "top": {"eV_against_the_top_on_the_structures_mesh": 0.0, "parting_Mo1–H3_Å": 2.83, "bonded": "Mo to 4 Mo; H to 2 Mo; O to 3 Mo (×2)"}, "after": {"eV_against_the_top_on_the_structures_mesh": -0.34, "parting_Mo1–H3_Å": 3.43, "bonded": "Mo to 4 Mo; H to 3 Mo; O to 3 Mo (×2)"}}, "at_the_top": {"bonds_to_the_slab_Å": {"Mo1–Mo(s)": [2.47, 2.53, 2.75, 2.9], "H3–Mo(s)": [1.94, 1.96], "O4–Mo(s)": [2.1, 2.15, 2.18], "O5–Mo(s)": [2.11, 2.12, 2.12]}, "own_bonds_Å": {"Mo1–F2": 1.9, "Mo1–O4": 2.12, "Mo1–O5": 2.21}, "bader_charge_e": -2.15, "bader_charges_e": {"Mo1": 1.09, "F2": -0.63, "H3": -0.4, "O4": -1.11, "O5": -1.1}, "work_function_eV": {"clean": 4.84, "with_it": 5.33}, "d_band_centre_of_the_bonded_atoms_when_clean_eV": -0.21, "largest_move_of_a_slab_atom_Å": 0.16, "wavenumbers_cm-1": "627i 46 77 129 167 192 301 327 343 370 451 454 603 945 1155", "structure_Å": "Mo1 0.00 0.00 1.85; F2 -0.31 0.34 3.69; H3 0.80 -2.63 1.14; O4 2.05 0.33 1.42; O5 -2.10 -0.52 1.39; Mo(s) -0.84 -1.53 0.01; Mo(s) -1.81 1.16 0.13; Mo(s) 1.88 -1.38 0.13; Mo(s) 0.89 1.32 -0.04; Mo(s) 0.03 -4.02 0.01; Mo(s) 3.62 1.11 0.12; Mo(s) -3.58 -1.35 0.14"}}, "run_times": ["a search for a fragment's poses with the learned potential PET-MAD (69 atoms): 476 s on 16 vCPUs (Intel Xeon).", "a search for a step's saddles with the learned potential PET-MAD (69 atoms): 492 s on 16 vCPUs (Intel Xeon).", "rev-vdW-DF2 search for a saddle and its ends in our DFT code, with the learned potential PET-MAD choosing the steps, 2 runs (69 atoms): 278 to 6,474 s each on 16 vCPUs (AMD EPYC, Intel Xeon).", "rev-vdW-DF2 relaxation of a slab in our DFT code (64 atoms): 29 s on 16 vCPUs (AMD EPYC).", "rev-vdW-DF2 single point on a slab in our DFT code, with a search for lower electronic states, 3 runs (64 to 69 atoms): 19 to 252 s each on 16 vCPUs (AMD EPYC).", "r²SCAN+rVV10 single point on a slab in our DFT code, with a search for lower electronic states, 2 runs (64 to 69 atoms): 123 to 178 s each on 16 vCPUs (AMD EPYC, Intel Xeon).", "optB88-vdW single point on a slab in our DFT code, with a search for lower electronic states, 2 runs (64 to 69 atoms): 37 to 185 s each on 16 vCPUs (AMD EPYC, Intel Xeon).", "RPBE single point on a slab in our DFT code, with a search for lower electronic states, 2 runs (64 to 69 atoms): 32 to 132 s each on 16 vCPUs (AMD EPYC, Intel Xeon).", "searches for saddles and their ends with a learned potential, and not DFT (69 atoms): 16 s on one shared H100.", "rev-vdW-DF2 force constants of an adsorbate by finite differences in our DFT code (69 atoms): 389 s on 16 vCPUs (AMD EPYC)."]}